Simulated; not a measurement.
{"formula": "Sc3Ni4", "space_group": "R-3", "property": "optical response and colour of a metal", "method": {"name": "r²SCAN", "program": "dft", "known_error": "In our tests on 21 metals, its reflectance near 633 nm missed the measured one by 4 percentage points in the median, but by 19 to 28 in copper, TiN and AuAl₂, and in an earlier test by 38 in VN."}, "notes": ["The spectrum is that of independent particles, without local fields or spin–orbit coupling. The free electrons' damping isn't calculated, but taken as 0.1 eV. The transitions between bands are smeared by 0.1 eV, and their lifetimes, which would smooth peaks and dips, are left out.", "A reflectance is a flat surface's at normal incidence, and the colour is that of its mirror reflection in daylight. They and ε are means over polarisations. The film is free-standing and has that mean ε, and the sunlight is AM1.5G. The sphere is far smaller than the wavelength, and a value for a range is a mean over photon energy.", "The lowest plasmon is taken as the first energy at which ε₁ rises through zero with an ε₂ under 2, or under 5 if that zero is sharp. The strongest peak of energy loss can lie far higher. Over 8 eV ε₁ often grazes zero, so the plasmon can be many eV wide, and another zero could have counted. Its energy hasn't been tested against measurement."], "values": {"unscreened_plasma_energy_of_free_electrons_eV": 2.83, "least_unscreened_plasma_energy_over_polarisations_eV": 2.67, "polarisation_of_plasmon_and_onset": "none, as they are those of the mean ε", "lowest_plasmon_eV": 13.75, "interband_onset_eV": null, "reflectance_percent": {"450 nm": 52, "550 nm": 53, "633 nm": 56, "650 nm": 57}, "permittivity_at_633_nm": {"ε1": -3.4, "ε2": 19}, "interband_ε2": {"0.5 eV": 102, "0.75 eV": 67, "1 eV": 35, "1.25 eV": 28, "1.5 eV": 24, "2 eV": 18, "3 eV": 14, "5 eV": 8.0}, "plasmonic_quality_−ε1/ε2_at_633_nm": 0.18, "colour_CIELAB": {"L*": 78, "a*": 2, "b*": 2, "C*": 3}, "sunlight_absorbed_by_an_opaque_piece_percent": 40, "daylight_through_a_10_nm_film_percent": 26, "width_of_hyperbolic_range_eV": 0.0, "absorption_of_a_small_sphere_in_water_um2_per_um3": {"400 to 700 nm": 16, "700 to 1350 nm": 5.3}, "mean_interband_ε2_from_800_to_2500_nm": 47}, "structure": {"cell": {"a": 11.803, "c": 5.181}, "sites": [["Sc", "18f", 0.0411, 0.2123, 0.2344], ["Ni", "3a", 0, 0, 0], ["Ni", "3b", 0, 0, 0.5], ["Ni", "18f", 0.052, 0.2688, 0.722]], "relaxed_in": "r²SCAN", "starting_structure": "a calculated one from the Alexandria database"}, "ground_state": {"method": "r²SCAN", "program": "dft", "energy_above_hull_meV_per_atom": 64, "magnetic_order": "none"}, "notes_on_the_results": {"notes": ["The free electrons' plasma energy is 2.83 eV (2.9 across c and 2.7 along c). With the transitions between bands, the lowest plasmon lies at 13.75 eV, where the mean ε₁ rises through zero and ε₂, with the free electrons' part, is 0.80.", "The mean ε₂ of the transitions between bands is already over 1 at 0.3 eV, the lowest energy that is looked at, so no onset is given. A clear window, in which it stays under 1 just above the plasmon, is looked for only where the plasmon lies under 5 eV.", "The absorption of a small sphere of it in water has no strong, clear peak between 0.5 and 5 eV, but rises to 67 μm² per μm³ by 5 eV. The sphere's plasmon needs ε₁ near −3.5 and a small ε₂.", "From 2.51 eV to 2.56 eV, ε₁ is negative for one polarisation and positive for another. But to count as hyperbolic it has to be larger in size than ε₂ in both, and no such range is 0.05 eV wide. Within that stretch it comes nearest at 2.52 eV, where ε is −1.2 + 15i across c and 0.03 + 17i along c."]}, "run_times": {"this_property": ["r²SCAN single point with independent-particle optics (14 atoms, 320 k-points, 240 bands, k·p interpolation between the k-points): 89 s on 16 vCPUs (AMD EPYC)."]}}